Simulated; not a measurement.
{"formula": "Na4Ac3SbS8", "space_group": "R-3m", "property": "Mössbauer parameters", "of": {"nucleus": "121Sb"}, "method": {"name": "r²SCAN+rVV10", "program": "dft", "known_error": "In our tests its isomer shifts missed 16 measured ones by 0.5 mm/s on average, and its quadrupole couplings missed 83 measured ones of various elements, three of them Sb's, by 10% in the median."}, "notes": ["The parameters are for atoms at rest. Velocities are for the γ ray of 37.13 keV. The coupling is eQVzz, for the ground level's tabulated quadrupole moment Q of −543 mb (Stone, IAEA, INDC(NDS)-0833, 2021).", "The isomer shift is against InSb, from the density at the nucleus by a straight line that is fitted to the measured shifts of 16 sites. In our tests that line put InSb itself at +0.47 mm/s, and not at zero. How well it ranks similar crystals hasn't been tested.", "Spin–orbit coupling is left out, which can move the gradients at and beside Sb. In our tests it moved some heavy elements' by next to nothing, and Bi's in Bi₂Se₃ by over half.", "The remaining notes are on the crystal's structure and ground state.", "The gap in r²SCAN+rVV10 is typically 20 to 30% too narrow, by our tests."], "values": {"sites": {"Sb": {"isomer_shift_mm_per_s": -8.7, "quadrupole_coupling_mm_per_s": 0.68, "Vzz_1e21_V_per_m2": -1.55, "asymmetry": 0, "Vzz_axis": "along c"}}}, "structure": {"cell": {"a": 8.502, "c": 19.809}, "sites": [["Na", "3a", 0, 0, 0], ["Na", "9e", 0.5, 0, 0], ["Ac", "9d", 0.5, 0, 0.5], ["Sb", "3b", 0, 0, 0.5], ["S", "6c", 0, 0, 0.2496], ["S", "18h", 0.1584, 0.8416, 0.5802]], "relaxed_in": "r²SCAN+rVV10", "starting_structure": "a calculated one from the Alexandria database"}, "ground_state": {"method": "r²SCAN+rVV10", "program": "dft", "energy_above_hull_meV_per_atom": 40, "magnetic_order": "none"}, "notes_on_the_results": {"notes": ["By Löwdin's projections, Sb's valence shell holds 1.93 s and 2.16 p electrons, of which the p orbital along the axis of Vzz holds 0.74 electrons, and the two across it 0.71 each on average. These counts move charge from anions to cations, so they compare only between sites with like neighbours, and to about 0.03 electron. In our tests an imbalance of under 0.2 electron followed the gradient poorly. In a few test crystals an s electron was worth about −19 mm/s of shift, and a p electron +1."]}, "run_times": {"this_property": ["r²SCAN+rVV10 single point with electric field gradients (16 atoms, 98 k-points): 65 s on 4 vCPUs (Intel Xeon).", "r²SCAN+rVV10 single point (16 atoms, 98 k-points): 69 s on 4 vCPUs (Intel Xeon).", "Together these used 8.9 vCPU-minutes."]}}